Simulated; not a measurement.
{"film": "amorphous In–Ga–Zn oxide (In:Ga:Zn = 1:4:1)", "defect": "one added H", "method": "Plane-wave PAW DFT in VASP 6.6.1, with the potentials In_d, Ga_d_GW, Zn, O and H, at 450 eV, in a periodic amorphous cell of about 72 metal atoms, made self-consistent at the one k-point (¼, ¼, ¼). Each run begins with a rough one in PBEsol, which in a charged cell gives a BRMIX warning, as it starts from neutral atoms. Every run is a single point at a structure that r²SCAN relaxed in our DFT code, in a cell that a learned potential had quenched. A defect's structure is a minimum from a search about one site. It needn't be the lowest there, nor its charge the stable one. The cell has one defect for about 100 O, and a uniform background cancels any charge. Its O are matched to the perfect film's by the least movement, which also names any vacant site, and a distance from the defect is from the nearest of that site and its H. The O K edge is the absorption of X-rays by one O's 1s electron, in the dipole approximation, as the mean of three polarisations. The cell is made self-consistent, without spin, with a whole 1s electron or half of one taken from that O and from the cell, in the meta-GGA r²SCAN or LAK. With that density held, the empty levels are found at four special k-points. A line's energy is its level, plus the cost in total energy of the whole hole in the same functional, plus one constant for each method, which puts crystalline ZnO's highest peak at 537.6 eV, the median of seven published spectra, which span 1.1 eV. Lines are Gaussians, 1 eV wide at half height, and there are no vibrations or excitations of a second electron. Everything is for 528 to 548 eV. The edge is where the cross-section first reaches 0.25 Mb, the mean energy is weighted by it, and a peak is a maximum that stands out by 3% of the highest. An initial-state shift is the depth of r²SCAN's 1s level with no hole, less the mean in the perfect cell. For that, the levels of the half of the atoms that lie furthest from the defect are aligned with the perfect cell's. The O is the hydroxyl's, or at a vacancy the one within 4 Å whose level the vacancy changes most, up or down. It's compared with the O at the same site of the perfect film. A film's spectrum would be the mean over all its O. The initial-state shifts aren't corrected for the charged defect's periodic images or background. In, Ga and Zn count as bonded to O within 2.65, 2.35 and 2.5 Å, and to H within 2.45, 2.2 and 2.25, and H to O within 1.3.", "film's_making": "The film is modelled by 8 cubic, periodic and stoichiometric cells of 174 atoms, with no surface and no hydrogen of their own. A learned potential cooled each from a melt, at 10 K/ps from 1,900 to 700 K, at no pressure. r²SCAN relaxed the cells to zero pressure, though a cube keeps a shear stress of about 1 GPa, and aged them: it put a vacancy (neutral, and +2) or a proton at each O, or a hydride beside each metal atom, relaxed, undid that and relaxed again, and kept any form that was over 0.04 eV lower with no O–O or metal–metal bond. A wider search can still find lower ones. A sputtered or ALD film isn't made so, and its structure may differ.", "known_errors": "At three sites in r²SCAN with a whole hole, a 3×3×3 mesh in place of the four k-points changed the cross-section by 1% on average, and moved the edge and peaks by at most 0.1 eV, though a faint peak can come or go. No larger cell was tried, and no second code has repeated a spectrum.", "lab_check": "Six measured peaks of crystalline β-Ga₂O₃, In₂O₃ and Mg(OH)₂ were compared with our nearest ones. On the scale that we had fixed beforehand, from the highest peaks of ZnO and MgO, r²SCAN's with a whole hole were 1.0 eV off on average, or 30% of the peaks' spacing, which misses our bar of 15%. That matched different peaks of MgO, so after seeing the spectra we set the scale here on ZnO alone. On it the miss is 0.5 eV (15%) with a whole hole in either functional, which is no fresh test. Half a hole does as well on the oxides, but gives no separate first peak in the hydroxide. The heights weren't checked, and we found no measured spectrum of a film like these or of a defect.", "series": "O K edges: added H atoms in amorphous In–Ga–Zn oxide (In:Ga:Zn = 1:4:1)", "cell": {"name": "cell 3, site 134", "atoms_with_no_defect": "In12 Ga48 Zn12 O102", "side_Å": 12.95, "film's_density_g/cm³": 5.53}, "charge": "+1", "hydrogen_is": "a hydroxyl", "atoms_within_4_Å_of_the_defect_or_described_below,_by_their_numbers_in_this_cell,_xyz_in_Å": "H 174: 0.00 0.00 0.00; O 134: 0.19 0.83 0.45; O 77: -0.23 -0.64 -2.13; Ga 22: 1.33 1.74 -0.94; Ga 27: -1.17 -1.87 -0.90; O 96: -2.29 -0.36 -0.68; Zn 64: -1.60 1.46 1.12; O 102: -0.98 -2.30 0.93; Ga 51: -1.60 0.73 -2.15; O 147: 2.84 0.75 -0.02; O 167: -0.19 2.11 -2.04; O 123: 0.57 -2.82 -1.03; Zn 63: -0.86 -1.33 2.62; In 3: 2.46 -0.40 1.93; O 76: -1.10 0.57 3.18; O 159: 1.06 -1.59 3.10; Ga 25: 0.23 1.87 3.16; Zn 67: 2.59 -2.49 -0.80; O 142: 1.97 1.50 2.76; O 132: -0.60 3.08 1.99; O 104: -2.65 2.25 -1.34; O 150: -3.42 1.09 1.34; O 73: 1.88 3.41 -0.29; O 162: 2.61 1.67 -2.39; Ga 31: 0.57 -1.06 -3.74", "O": "atom 134", "is": "a hydroxyl's O", "neighbours_(and_how_many_O_each_metal_has)": "Zn at 2.01 Å (4 O), Ga at 2.01 Å (5 O); H at 0.966 Å", "from_the_defect_Å": 0.97, "in_the_perfect_film": "Ga at 1.91 Å (5 O), Zn at 1.92 Å (4 O), In at 2.44 Å (6 O)", "moved_from_there_Å": 0.31, "initial-state_shift_in_r²SCAN_eV": 1.11, "of_which_the_change_from_the_perfect_film_eV": 1.5, "absorption_in_the_perfect_film": {"cross-section_in_Mb_at_every_0.5_eV_from_528_eV": {"r²SCAN, whole hole": "0.00 0.00 0.00 0.00 0.00 0.01 0.08 0.28 0.63 0.95 1.15 1.19 0.97 0.76 0.62 0.49 0.44 0.49 0.58 0.64 0.62 0.55 0.47 0.46 0.55 0.61 0.53 0.41 0.35 0.35 0.40 0.44 0.47 0.46 0.45 0.46 0.47 0.47 0.46 0.43 0.41", "r²SCAN, half a hole": "0.00 0.00 0.00 0.00 0.01 0.06 0.15 0.32 0.55 0.77 1.03 1.29 1.29 1.07 0.78 0.57 0.55 0.60 0.72 0.82 0.77 0.64 0.55 0.58 0.69 0.71 0.59 0.47 0.42 0.43 0.47 0.53 0.55 0.53 0.53 0.54 0.56 0.54 0.51 0.48 0.44", "LAK, whole hole": "0.00 0.00 0.00 0.00 0.00 0.02 0.10 0.31 0.67 0.98 1.16 1.12 0.88 0.71 0.59 0.47 0.43 0.48 0.56 0.61 0.60 0.53 0.45 0.45 0.53 0.59 0.51 0.40 0.35 0.35 0.38 0.42 0.46 0.46 0.44 0.46 0.47 0.46 0.44 0.42 0.40"}, "peaks_in_eV_(and_Mb)": {"r²SCAN, whole hole": "533.3 (1.21), 537.6 (0.65), 540.4 (0.61), 544.2 (0.47)", "r²SCAN, half a hole": "533.7 (1.33), 537.5 (0.82), 540.3 (0.72), 546.1 (0.56)", "LAK, whole hole": "533.2 (1.19), 537.6 (0.62), 540.4 (0.59), 545.9 (0.47)"}, "edge_eV": {"r²SCAN, whole hole": 531.45, "r²SCAN, half a hole": 531.32, "LAK, whole hole": 531.39}, "mean_energy_eV": {"r²SCAN, whole hole": 538.55, "r²SCAN, half a hole": 538.66, "LAK, whole hole": 538.52}}, "absorption_with_the_defect": {"cross-section_in_Mb_at_every_0.5_eV_from_528_eV": {"r²SCAN, whole hole": "0.00 0.00 0.00 0.00 0.00 0.00 0.00 0.00 0.01 0.05 0.12 0.24 0.53 0.97 1.44 1.72 1.54 1.03 0.67 0.57 0.55 0.59 0.63 0.55 0.50 0.51 0.48 0.46 0.53 0.65 0.71 0.69 0.64 0.59 0.50 0.45 0.44 0.43 0.45 0.46 0.47", "r²SCAN, half a hole": "0.00 0.00 0.00 0.00 0.00 0.00 0.00 0.00 0.01 0.03 0.10 0.21 0.37 0.54 0.80 1.15 1.44 1.43 1.08 0.82 0.75 0.81 0.76 0.68 0.65 0.62 0.55 0.55 0.64 0.73 0.74 0.76 0.82 0.77 0.66 0.60 0.55 0.54 0.54 0.55 0.55", "LAK, whole hole": "0.00 0.00 0.00 0.00 0.00 0.00 0.00 0.00 0.01 0.06 0.14 0.25 0.52 0.97 1.43 1.71 1.54 1.03 0.68 0.56 0.52 0.53 0.59 0.55 0.50 0.50 0.48 0.45 0.49 0.60 0.67 0.67 0.63 0.60 0.53 0.45 0.43 0.42 0.43 0.45 0.46"}, "peaks_in_eV_(and_Mb)": {"r²SCAN, whole hole": "535.6 (1.73), 538.9 (0.63), 543.0 (0.71)", "r²SCAN, half a hole": "536.2 (1.49), 538.5 (0.81), 544.1 (0.83)", "LAK, whole hole": "535.6 (1.72), 539.0 (0.59), 543.1 (0.68)"}, "edge_eV": {"r²SCAN, whole hole": 533.53, "r²SCAN, half a hole": 533.63, "LAK, whole hole": 533.51}, "mean_energy_eV": {"r²SCAN, whole hole": 539.52, "r²SCAN, half a hole": 540.17, "LAK, whole hole": 539.49}}, "change_from_the_perfect_film_eV": {"edge": {"r²SCAN, whole hole": 2.08, "r²SCAN, half a hole": 2.3, "LAK, whole hole": 2.13}, "mean energy": {"r²SCAN, whole hole": 0.97, "r²SCAN, half a hole": 1.51, "LAK, whole hole": 0.97}}, "run_times": ["r²SCAN ground state, with core levels and field gradients, in VASP, 2 runs (174 to 175 atoms): 738 to 761 s each on 16 vCPUs (AMD EPYC, Intel Xeon).", "r²SCAN single point with a core hole, and its absorption at that density, in VASP, 2 runs (174 to 175 atoms): 2,291 to 2,485 s each on 16 vCPUs (Intel Xeon).", "r²SCAN single point with half a core hole, and its absorption at that density, in VASP, 2 runs (174 to 175 atoms): 2,199 to 2,366 s each on 16 vCPUs (AMD EPYC, Intel Xeon).", "LAK single point with a core hole, and its absorption at that density, in VASP, 2 runs (174 to 175 atoms): 2,548 to 3,687 s each on 16 vCPUs (AMD EPYC).", "LAK ground state, with core levels and field gradients, in VASP, 2 runs (174 to 175 atoms): 604 to 938 s each on 16 vCPUs (AMD EPYC, Intel Xeon)."]}